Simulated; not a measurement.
{"formula": "Gd2O3", "space_group": "P-3m1", "property": "altermagnetism and spin splitting", "method": {"name": "r²SCAN", "program": "dft", "known_error": "Its classing of a given order agreed with a second analysis for all 137 antiferromagnets in our tests, so it is as sure as the calculated order and structure."}, "notes": ["The remaining notes are on the crystal's structure and ground state.", "A real form can lie above another if it is made at high pressure or temperature. DFT can also misrank two forms, as r²SCAN puts rutile above anatase, and hcp Co above bcc.", "The gap in r²SCAN is typically 20 to 30% too narrow, by our tests.", "r²SCAN can choose the wrong magnetic order, or give one to a crystal that really has none."], "caution": "The crystal's structure or ground state is in some doubt; see the notes after the results.", "values": {"is_altermagnet": false, "largest_spin_moment_within_a_sphere_μB": 6.84}, "structure": {"cell": {"a": 3.726, "c": 5.903}, "sites": [["Gd", "2d", "1/3", "2/3", 0.2481], ["O", "1a", 0, 0, 0], ["O", "2d", "1/3", "2/3", 0.6458]], "relaxed_in": "r²SCAN", "starting_structure": "a calculated one from the Materials Project"}, "ground_state": {"method": "r²SCAN", "program": "dft", "energy_above_hull_meV_per_atom": 30, "magnetic_order": "antiferromagnetic"}, "notes_on_the_results": {"notes": ["In the calculated order, spins are opposed in 1/3 of the Gd–Gd pairs at 3.63 Å and in 2/3 at 3.67 Å. The real crystal's pattern can be another.", "It isn't an altermagnet, since a translation takes one spin's atoms to the other's, which makes the two spins' bands the same at every k-point. None of the orders that were searched is one.", "The remaining notes are on the crystal's structure and ground state.", "The crystal lies 30 meV per atom above another structure of this formula, a measured one (COD 4004084) in space group Ia-3."]}}